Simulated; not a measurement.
{"formula": "Ca2InMoO6", "space_group": "C2/m", "property": "band gap and magnetic moments under pressure", "method": {"name": "r²SCAN+U (U = 2.7 eV on Mo), from cells of slightly less and more volume with the shape and atoms relaxed, at 0 K", "program": "dft", "known_error": "In our tests of r²SCAN on nine mostly stiff crystals without moments, the gap's dE/d ln V was on average 1.0 eV from the measured one and its dE/dP 7 meV per GPa, though a soft crystal's error per GPa can be many times that, and those tests say nothing of a magnet's slopes."}, "notes": ["The remaining notes are on the crystal's structure and ground state.", "The gap in r²SCAN+U may be too narrow, but a U on Mo or W can also open a gap in a crystal that is really a metal.", "r²SCAN+U can choose the wrong magnetic order, or give one to a crystal that really has none.", "A U can give moments to a compound with one d electron that really has none, as it does the metal SrVO₃, and VO₂, whose ions really pair."], "caution": "Some of these results are doubtful; see the notes after them.", "values": {"gap_slope_with_pressure_meV_per_GPa": -0.7, "gap_slope_with_log_volume_eV": 0.1, "least_direct_gap_slope_with_log_volume_eV": 0.35, "log_moment_slope_with_log_volume": 0.36, "hydrostatic_bulk_modulus_GPa": 157}, "structure": {"cell": {"a": 9.661, "b": 5.677, "c": 5.614, "beta": 125.44}, "sites": [["Ca", "4i", 0.2495, 0, 0.7205], ["In", "2a", 0, 0, 0], ["Mo", "2d", 0, 0.5, 0.5], ["O", "4i", 0.2707, 0, 0.1596], ["O", "8j", 0.0644, 0.2566, 0.3218]], "relaxed_in": "r²SCAN+U (U = 2.7 eV on Mo)", "starting_structure": "a calculated one from the Alexandria database"}, "ground_state": {"method": "r²SCAN+U", "program": "dft", "energy_above_hull_meV_per_atom": 51, "band_gap_eV": 1.29, "magnetic_order": "antiferromagnetic"}, "notes_on_the_results": {"notes": ["With 2% less and more volume (steps of 0.02 in ln V), and the shape and atoms relaxed, in the same magnetic order, the pressure changes by +3.29 and −2.98 GPa, which is a bulk modulus of 157 GPa. Each 1% of volume changes a by 0.36%, b by 0.36% and c by 0.21%, and the angles too.", "The r²SCAN+U gap changes by −1 meV when squeezed and by +3 meV when stretched, so dE/d ln V is 0.10 eV and dE/dP is −0.7 meV per GPa. The two sides differ, so that slope is rough.", "The least direct gap changes by −6 meV when squeezed and by +8 meV when stretched, so its dE/d ln V is 0.35 eV and its dE/dP is −2.2 meV per GPa.", "The integral of the spin density's size, which is 0.12 μB per atom, changes by −0.69% when squeezed and by +0.74% when stretched, so d ln m/d ln V is 0.36.", "A slope of under 1 eV in the volume is within the method's error, so even its sign is unsure."]}, "run_times": {"this_property": ["r²SCAN+U relaxation in a fixed cell, 11 runs (20 atoms, 150 k-points, spin-polarised): from 21 s (2 steps) to 2.4 min (6 steps) on 16 vCPUs, summing to 13 min.", "r²SCAN+U single point with band energies, 3 runs (20 atoms, 150 k-points, spin-polarised): from 33 s (bands at 64 k-points) to 78 s (bands at 84 k-points) on 16 vCPUs (Intel Xeon), summing to 2.6 min.", "Together these used 4.2 vCPU-hours."]}}